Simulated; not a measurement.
{"formula": "Cs2LiTmBr6", "space_group": "Fm-3m", "property": "refractive index and optical absorption", "method": {"name": "r²SCAN+rVV10 by independent particles, moved to HSE06's gap, without excitons, local fields, phonons or spin–orbit coupling", "program": "our DFT code", "known_error": "We have no test with 4f electrons held in the core, and in our tests on 54 other crystals with direct gaps over 1.2 eV, it missed the refractive index measured below the gap by 3% on average."}, "notes": ["The 4f electrons of Tm are held in the core, so every transition from or to them is missing, and the real crystal can absorb light below these onsets.", "The onsets rest on HSE06's gap, which is too narrow in such halides, and leave out excitons, which lower a real edge and so take back part of that error. In our tests on five, that gap lay from 1.5 eV under the measured edge of absorption to 0.3 above it.", "The remaining notes are on the crystal's structure and ground state.", "Tm is calculated as trivalent, with its 4f electrons held in the core, so their moment and levels are left out. Its PAW file is pslibrary's, regenerated with an added f projector that was set by agreement with VASP.", "Tm's empty 4f level may really lie below the conduction band, and narrow the gap.", "The gap in r²SCAN+rVV10 is usually too narrow, unless a real 4f level lies inside it."], "structure": {"cell": {"a": 10.894}, "sites": [["Cs", "8c", 0.25, 0.25, 0.25], ["Li", "4a", 0, 0, 0], ["Tm", "4b", 0.5, 0.5, 0.5], ["Br", "24e", 0.2492, 0, 0]], "relaxed_in": "r²SCAN+rVV10", "starting_structure": "a calculated one from the Open Quantum Materials Database"}, "values": {"refractive_index_at_long_wavelengths": 1.81, "electronic_permittivity": 3.27, "refractive_index_at_589_nm": 1.84, "abbe_number": 34, "onset_of_direct_absorption_at_1_per_μm_eV": 5.7, "onset_above_band_gap_eV": 0.19, "onset_of_direct_absorption_at_10_per_μm_eV": 5.88, "direct_absorption_at_589_nm_per_μm": 0, "efficiency_of_an_ideal_solar_cell_0.5_μm_thick_by_direct_absorption_percent": 0.0}, "ground_state": {"method": "r²SCAN+rVV10", "program": "our DFT code", "energy_above_hull_meV_per_atom": 0, "magnetic_order_without_4f_moments": "none"}, "notes_on_the_results": {"notes": ["Every transition is moved up by 0.72 eV, which makes the least direct gap 5.51 eV, as in HSE06. That is also its band gap.", "The transition across r²SCAN+rVV10's least direct gap, at Γ, is forbidden or nearly so: its Kane energy 2|p|²/m is under 0.01 eV. The first transition at that point whose mean Kane energy is 1 eV or more lies 0.26 eV higher.", "Up to 13 eV, the mean ε₂, smoothed by 0.1 eV, has peaks of 4.4 at 6.3 eV, 5.5 at 8.7 eV and 3.0 at 12.2 eV."]}, "run_times": {"this_property": ["Our DFT code, HSE06 single point with band energies (10 atoms, 16 k-points, bands at 2 k-points): 25 s on 16 vCPUs (Intel Xeon).", "Our DFT code, r²SCAN+rVV10 single point with independent-particle optics (10 atoms, 4×4×4 k-mesh, 99 bands, k·p interpolation between the k-points): 46 s on 4 vCPUs (Intel Xeon).", "Our DFT code, r²SCAN+rVV10 single point with independent-particle optics (10 atoms, 4×4×4 k-mesh, 1 k-point for the optics, 36 empty bands): 24 s on 4 vCPUs (Intel Xeon).", "Together these used 11 vCPU-minutes."]}}